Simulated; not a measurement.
{"formula": "SrNiZnGe2", "space_group": "I-4m2", "property": "orbital make-up of the electronic states", "method": {"name": "r²SCAN, with Löwdin's projections of the states", "program": "our DFT code", "known_error": "In our tests on 61 crystals, our DFT code and VASP agreed within 0.05 eV on a centre and 1 point on a share nine times in ten, but another choice of orbitals often changes a share by 10 to 60% of itself, and typically moves a centre by 0.1 eV, or by 0.3 for an early metal's d and 0.7 for a metal's p."}, "notes": ["Our DFT code projects the states on free atoms' orbitals, made orthogonal by Löwdin's method, and our own script averages over energy, so counts and shares are approximate.", "A shell's centre is the mean energy of the middle 80% of its filled states, over all its element's atoms, and its marks are the means around their 10% and 90% points. Its count includes its share of the bonds, so a formally empty shell has one too.", "In our tests against measurement (in arXiv:1505.05245 and arXiv:2007.11150), r²SCAN put the d states of Zn and Cd 1.6 to 3.2 eV too high.", "Energies are from the Fermi level, and states are counted down to −12 eV, or −17 for Zn 3d, Ge 4s and Ge 4p. A shell may have gaps between its marks, so its centre is a mean and needn't be a level. Weight in a distant band can pull a mark far out, and the centre too.", "Densities of states are of both spins, and are converged to about 5%, except beside narrow peaks and in dips. Those at the Fermi level are averaged over about 0.1 eV, so beside a steep edge they take in its tail.", "The rest of the states lies in shells that aren't named, such as most elements' outer s, or in no orbital, as between the atoms. Most metals' empty p shells aren't projected on, so their neighbours' counts and shares take in part of that weight.", "The empty d shell of Sr is projected on for the shares, and not for the counts.", "The d shell of Sr is wide enough to take in part of the neighbours' states, so its weight at the Fermi level can be too high."], "values": {"filled_shells": {"Ni 3d": {"electrons_per_atom": 9.0, "centre_eV": -1.57, "lower_mark_eV": -2.7, "upper_mark_eV": -0.6}, "Zn 3d": {"electrons_per_atom": 9.9, "centre_eV": -7.71, "lower_mark_eV": -8.1, "upper_mark_eV": -7.3}, "Ge 4s": {"electrons_per_atom": 1.6, "centre_eV": -8.82, "lower_mark_eV": -10.5, "upper_mark_eV": -3.7}, "Ge 4p": {"electrons_per_atom": 3.6, "centre_eV": -2.92, "lower_mark_eV": -6.2, "upper_mark_eV": -0.7}}, "states_at_the_fermi_level_per_eV_per_atom": 0.39, "mean_states_per_eV_per_atom_in_ranges_from_the_fermi_level": {"−1.5 to 0 eV": 0.87, "−0.3 to 0 eV": 0.5, "0 to 0.3 eV": 0.35, "0 to 1.5 eV": 0.25}, "shares_at_the_fermi_level_percent": {"Ge 4p": 36, "Ni 3d": 36, "Sr 4d": 15, "Ge 4s": 4, "Zn 3d": 1, "the rest": 8}, "states_at_the_fermi_level_per_eV_per_atom_of_its_element": {"Sr 4d": 0.3, "Ni 3d": 0.7, "Zn 3d": 0.017, "Ge 4s": 0.037, "Ge 4p": 0.36}}, "structure": {"cell": {"a": 4.211, "c": 10.466}, "sites": [["Sr", "2a", 0, 0, 0], ["Ni", "2c", 0, 0.5, 0.25], ["Zn", "2d", 0, 0.5, 0.75], ["Ge", "4e", 0, 0, 0.3739]], "relaxed_in": "r²SCAN", "starting_structure": "a calculated one from the Open Quantum Materials Database"}, "ground_state": {"method": "r²SCAN", "program": "our DFT code", "energy_above_hull_meV_per_atom": 36, "magnetic_order": "none"}, "notes_on_the_results": {"notes": ["Within 1.5 eV of the Fermi level the density of states, per eV and atom and averaged over about 0.1 eV, is highest (1.47) at −1.15 eV. It stays above half of that from −1.73 to −0.53 eV, which reaches beyond those 1.5 eV. Within 1.5 eV of the Fermi level it is lowest (0.15) at +1.20 eV."]}, "run_times": {"this_property": ["Our DFT code, r²SCAN single point with density of states, 2 runs (5 atoms, 9×9×9 k-mesh, 17×17×17 k-mesh for the density of states): 55 to 56 s each on 4 vCPUs (AMD EPYC).", "Of these, the runs added for the analysis of the shells (methods run: r²SCAN) used 3.7 vCPU-minutes.", "Of these, the runs added for the analysis of the Fermi level (methods run: r²SCAN) used 3.7 vCPU-minutes.", "A calculation may also rest on runs that weren't added for it."]}}